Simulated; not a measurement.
{"formula": "Tl2FeSnF6", "space_group": "Pmmn", "property": "electric field gradients and quadrupole couplings", "method": {"name": "r²SCAN+U (U = 2.5 eV on Fe)", "program": "dft", "known_error": "In our tests on 74 crystals, none a known magnet or with a U, 83 quadrupole couplings lay typically 10% from the measured ones, but small ones can be far off, and in four salts with nearly degenerate d orbitals Fe's Mössbauer splittings were mostly 1.6 to 3 times too large."}, "notes": ["The gradients are for atoms at rest. Vzz is the tensor's principal value of largest size. A site's number counts its element's sites in the structure's order.", "Spin–orbit coupling is left out, which can move the gradients at and beside Tl and Sn. In our tests it moved some heavy elements' by next to nothing, and Bi's in Bi₂Se₃ by over half.", "We haven't compared a gradient at Tl with measurement, so the known error doesn't cover it.", "The gradients are those of the magnetic state, whose order, uneven filling of the orbitals or slight distortion can give a site a gradient or an asymmetry that the structure's symmetry forbids. Where it makes a site's atoms differ, the largest is given.", "The remaining notes are on the crystal's structure and ground state.", "In our tests on five chlorides and bromides, the gap in r²SCAN with a U was up to 1.5 eV too narrow. We have tested no fluoride, whose gap may be several eV too narrow.", "With spin–orbit coupling a gap in r²SCAN+U is usually too narrow, so it needn't be nearer the real one than the gap without.", "r²SCAN+U can choose the wrong magnetic order, or give one to a crystal that really has none."], "caution": "Some of these results are doubtful; see the notes after them.", "values": {"sites": {"Tl": {"Vzz_1e21_V_per_m2": -10.3, "asymmetry": 0.98}, "Fe": {"Vzz_1e21_V_per_m2": 21.6, "asymmetry": 0.19}, "Sn": {"Vzz_1e21_V_per_m2": -18.4, "asymmetry": 0.3}, "F1": {"Vzz_1e21_V_per_m2": 6.91, "asymmetry": 0.23, "Vzz_axis": "towards a neighbouring Sn"}, "F2": {"Vzz_1e21_V_per_m2": 9.61, "asymmetry": 0.35, "Vzz_axis": "along its bonds to Fe and Sn"}, "F3": {"Vzz_1e21_V_per_m2": 2.61, "asymmetry": 0.17, "Vzz_axis": "towards a neighbouring Fe"}}}, "structure": {"origin_choice": 2, "cell": {"a": 6.039, "b": 8.486, "c": 7.052}, "sites": [["Tl", "4e", 0.25, 0.5231, 0.2639], ["Fe", "2a", 0.25, 0.25, 0.8148], ["Sn", "2b", 0.25, 0.75, 0.7689], ["F", "4e", 0.25, 0.0032, 0.8535], ["F", "4f", -0.008, 0.25, 0.0185], ["F", "4f", 0.0075, 0.25, 0.6206]], "relaxed_in": "r²SCAN+U (U = 2.5 eV on Fe)", "starting_structure": "a calculated one from the Alexandria database"}, "ground_state": {"method": "r²SCAN+U", "program": "dft", "energy_above_hull_meV_per_atom": 62, "magnetic_order": "antiferromagnetic"}, "notes_on_the_results": {"notes": ["By Löwdin's projections, F1's p orbital along the axis of Vzz holds 1.83 electrons, and the two across it 1.92 each on average; F2's p orbital along the axis of Vzz holds 1.80 electrons, and the two across it 1.93 each on average; F3's p orbital along the axis of Vzz holds 1.88 electrons, and the two across it 1.90 each on average. These counts move charge from anions to cations, so they compare only between sites with like neighbours, and to about 0.03 electron. In our tests an imbalance of under 0.2 electron followed the gradient poorly.", "Where the asymmetry is near 1, Vzz's sign and axis say little.", "The remaining notes are on the crystal's structure and ground state.", "The crystal's relaxation moved far from the starting structure.", "The electrons with a U may settle in several states, and this is the lowest that a search found in this cell.", "The ground state's band edges weren't searched for again with spin–orbit coupling, so its gap with that may be too wide."]}, "run_times": {"this_property": ["r²SCAN+U single point with electric field gradients (40 atoms, 54 k-points, spin-polarised): 63 s on 16 vCPUs (AMD EPYC).", "r²SCAN+U single point (40 atoms, 54 k-points, spin-polarised): 2.1 min on 16 vCPUs (Intel Xeon).", "Together these used 50 vCPU-minutes."]}}